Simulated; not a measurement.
{"material": "NbAl₃ on AlN(0001)", "family": "contacts to nitride semiconductors", "design": {"semiconductor": "AlN", "face": "(0001)", "contact": "NbAl3"}, "name": "NbAl₃ on AlN(0001)", "semiconductor": "AlN", "semiconductor_face": "(0001)", "contact": "NbAl3", "contact_structure": "D0₂₂", "contact_space_group": "I4/mmm", "spin": "none, so any magnetic order is left out", "terminating_element": null, "segregated_element": null, "method": "Periodic cells of alternating semiconductor and contact, each with two interfaces and its own orientation of the contact, which takes the strain. The learned potential PET-MAD chose each cell's endings and arrangement. Our DFT code then relaxed all but the semiconductor's middle in r²SCAN (PAW, 480 eV). A barrier joins r²SCAN's Fermi level to the bulk's HSE06 band edges through the electrostatic potential in that middle, with spin–orbit coupling in the valence edge. It is the named face's, and the interface energy is the mean of that face's and the opposite one's. The interface energy is against the bulk semiconductor and the strained contact, whose strain energy is the learned potential's, at the chemical potentials given, which are in the middle of any range that is left free, and against the pure element for any added atoms. That with no reservoir has each cell at the potentials that favour it least, of those that the two crystals allow. A relaxation has settled once its forces are under 0.12 eV/Å and the next step promises under 0.03 eV, or once they are under 0.35 eV/Å and two steps have gained under 0.03 eV.", "check_against_measurements": {"summary": "This method failed its comparison with measurements on such contacts. Against published electron barriers of 13 contacts on GaN and AlN, it was 1.16 eV off (root mean square), though studies of n-type and p-type layers differ by more than that among themselves. Within one study, the difference between two contacts was 1.00 eV off, which is worse than the 0.42 eV of predicting none. AlGaN₂, BN, most compounds and interface energies are unchecked. That comparison came before the search was made to favour stoichiometric faces, and a rerun of most of its cases was still worse than predicting none. The calculated gaps of GaN and AlN are 3.15 and 5.61 eV, against a measured 3.43 (Liu et al., MRS Proceedings) and 6.02 (Physical Review B 82, 075208, 2010). So these values are this method's, and aren't known to be a real contact's.", "properties": {}}, "notes": ["with one cell, the barrier is that of the arrangement found, and another search could give a different one", "on this polar face the barrier is rough, as the potential's slope in the semiconductor's middle is followed in a straight line to the face", "every interface is clean and at 0 K; the search lets the outer 3 to 4 Å of each crystal mix, which for a reactive metal can take up most or all of the contact, as that may be only 11 Å thick", "the search is short and can miss the lowest arrangement, and the barriers have no image lowering or band bending", "the k-mesh is shifted to leave out the zone's centre, so states at a band's very edge aren't sampled; a negative barrier means that the Fermi level lies in the band, and its size is rough", "VASP supplied the band edges' small steps from the k-mesh to the true extrema, and the spin–orbit shift", "in choosing the cells, any more or less N than a stoichiometric face has was priced at whichever end of the semiconductor's range of chemical potentials favours it least", "the search could add or remove outer atoms, so the element that meets the contact needn't be the one that usually ends this face"], "electron_barrier_eV": 2.99, "hole_barrier_eV": 2.62, "hse06_band_gap_eV": 5.61, "interface_energy_J_per_m2": 1.94, "interface_energy_with_no_reservoir_J_per_m2": 2.25, "values_are": "means over the cells", "cells_without_a_result": 0, "barrier_standard_error_eV": 0.27, "barrier_standard_error_is": "from the 0.27 eV by which such a contact's cells usually scatter", "chemical_potentials_against_the_elements_eV": {"Al": -0.32, "N": -2.94, "Nb": -0.96}, "cells": [{"contact_face": "(001)", "contact_strains_percent": [-0.8, -4.5], "area_angstrom2": 41.8, "formula": "Al77N45Nb9", "electron_barrier_eV": 2.99, "hole_barrier_eV": 2.62, "interface_energy_J_per_m2": 1.94, "rough_electron_barrier_at_the_opposite_face_eV": 1.64, "k_mesh": [6, 4, 1], "largest_force_eV_per_angstrom": 0.017, "relaxation_settled": true, "thickest_mixed_layer_angstrom": 0.0, "contact_atoms": 41, "contact_atoms_over_3.6_angstrom_from_the_semiconductors": 30, "structure_from_the_learned_potential": {"lattice_angstrom": [[0.0, 5.38, 0.0], [-7.765, -2.69, 0.0], [0.58, 1.528, 38.01]], "species": ["Al", "Al", "Al", "Nb", "Nb", "Nb", "Al", "Al", "Al", "Al", "Al", "N", "N", "N", "N", "N", "Al", "Al", "Al", "Al", "Al", "N", "N", "N", "N", "N", "Al", "Al", "Al", "Al", "Al", "N", "N", "N", "N", "N", "Al", "Al", "Al", "Al", "Al", "N", "N", "N", "N", "N", "Al", "Al", "Al", "Al", "Al", "N", "N", "N", "N", "N", "Al", "Al", "Al", "Al", "Al", "N", "N", "N", "N", "N", "Al", "Al", "Al", "Al", "Al", "N", "N", "N", "N", "N", "Al", "Al", "Al", "Al", "Al", "N", "N", "N", "N", "N", "Al", "Al", "Al", "Al", "Al", "N", "N", "N", "N", "N", "Al", "Al", "Al", "Al", "Al", "Al", "Al", "Al", "Al", "Al", "Al", "Al", "Al", "Al", "Nb", "Nb", "Nb", "Al", "Al", "Al", "Al", "Al", "Al", "Al", "Al", "Al", "Nb", "Nb", "Nb", "Al", "Al", "Al", "Al", "Al", "Al"], "cartesian_positions_angstrom": [[-4.946, -1.387, -14.296], [-2.331, 1.37, -14.274], [-7.476, 1.424, -14.282], [-7.523, -1.252, -14.298], [-4.902, 1.286, -14.292], [-2.324, 4.059, -14.224], [-6.214, -0.021, -12.237], [-1.279, 2.704, -12.179], [-3.387, 0.041, -12.18], [-0.459, 0.052, -12.172], [-4.22, 2.696, -12.167], [-6.212, -0.007, -10.324], [-0.04, -0.008, -10.311], [-4.619, 2.698, -10.301], [-1.528, 2.684, -10.267], [-3.129, 0.005, -10.267], [-6.211, 1.798, -9.724], [-7.752, -0.906, -9.654], [-4.669, -0.898, -9.65], [-1.576, 4.473, -9.642], [-3.084, 1.787, -9.635], [-6.211, 1.796, -7.832], [-7.758, -0.901, -7.788], [-4.665, -0.897, -7.784], [-1.558, 4.48, -7.778], [-3.102, 1.793, -7.772], [-7.76, 2.685, -7.17], [-6.212, 0.008, -7.169], [-4.665, 2.687, -7.169], [-1.548, 2.686, -7.155], [-3.11, -0.002, -7.154], [-6.212, 0.004, -5.288], [-3.107, -0.002, -5.277], [-4.663, 2.688, -5.286], [0.003, -0.002, -5.288], [-1.551, 2.688, -5.278], [0.002, 1.792, -4.671], [-4.661, -0.898, -4.67], [-6.212, 1.793, -4.668], [-1.552, 4.482, -4.669], [-3.108, 1.793, -4.67], [0.0, 1.793, -2.781], [-4.659, -0.897, -2.781], [-6.212, 1.793, -2.781], [-1.553, 4.483, -2.781], [-3.106, 1.793, -2.781], [-6.212, 0.0, -2.193], [-3.106, 0.0, -2.193], [-4.659, 2.69, -2.193], [0.0, 0.0, -2.193], [-1.553, 2.69, -2.193], [-6.212, 0.0, -0.294], [-3.106, 0.0, -0.294], [-4.659, 2.69, -0.294], [0.0, 0.0, -0.294], [-1.553, 2.69, -0.294], [0.0, 1.793, 0.294], [-4.659, -0.897, 0.294], [-6.212, 1.793, 0.294], [-1.553, 4.483, 0.294], [-3.106, 1.793, 0.294], [0.0, 1.793, 2.193], [-4.659, -0.897, 2.193], [-6.212, 1.793, 2.193], [-1.553, 4.483, 2.193], [-3.106, 1.793, 2.193], [-6.212, 0.0, 2.781], [-3.106, 0.0, 2.781], [-4.659, 2.69, 2.781], [0.0, 0.0, 2.781], [-1.553, 2.69, 2.781], [-6.211, 0.0, 4.688], [-3.107, -0.0, 4.688], [-4.659, 2.691, 4.689], [0.001, 0.0, 4.688], [-1.553, 2.689, 4.689], [0.001, 1.793, 5.263], [-4.659, -0.896, 5.265], [-6.212, 1.793, 5.264], [-1.553, 4.484, 5.261], [-3.107, 1.793, 5.263], [-1.553, 4.486, 7.173], [-7.762, -0.896, 7.176], [-3.107, 1.793, 7.177], [-6.212, 1.793, 7.179], [-4.658, -0.895, 7.18], [-1.552, 2.692, 7.734], [-0.001, 0.001, 7.742], [-3.104, 0.0, 7.744], [-4.66, 2.691, 7.743], [-6.211, 0.001, 7.747], [-1.554, 2.683, 9.637], [-0.002, 5.376, 9.652], [-3.103, -0.004, 9.662], [-4.661, 2.688, 9.662], [-6.212, -0.002, 9.669], [-3.101, 1.794, 10.24], [-0.008, 1.786, 10.251], [-6.222, 1.794, 10.258], [-4.652, -0.9, 10.266], [-1.551, 4.46, 10.267], [-3.049, 4.227, 12.895], [-0.446, 4.218, 12.911], [-5.634, -1.145, 12.928], [-5.624, 1.558, 12.964], [-0.451, 1.538, 12.968], [-3.041, 1.556, 12.97], [-1.748, 2.897, 15.023], [-4.336, 0.2, 15.032], [-6.924, 2.894, 15.034], [-1.75, 0.206, 15.087], [-6.92, 0.206, 15.095], [-4.335, 2.894, 15.101], [-5.628, 1.546, 17.251], [-3.04, 4.237, 17.25], [-0.456, 1.554, 17.248], [-5.631, -1.144, 17.253], [-3.041, 1.546, 17.249], [-0.452, 4.244, 17.25], [-6.926, 0.212, 19.401], [-4.337, 2.884, 19.401], [-1.749, 0.205, 19.412], [-1.748, 2.894, 19.415], [-6.927, 2.903, 19.41], [-4.334, 0.193, 19.411], [-0.456, 4.273, 21.576], [-5.631, -1.144, 21.565], [-3.04, 1.517, 21.576], [-0.453, 1.582, 21.579], [-5.63, 1.547, 21.556], [-3.043, 4.206, 21.579]]}, "structure_relaxed_in_r2scan": {"lattice_angstrom": [[0.0, 5.38, 0.0], [-7.765, -2.69, 0.0], [0.574, 1.516, 37.985]], "species": ["Al", "Al", "Al", "Nb", "Nb", "Nb", "Al", "Al", "Al", "Al", "Al", "N", "N", "N", "N", "N", "Al", "Al", "Al", "Al", "Al", "N", "N", "N", "N", "N", "Al", "Al", "Al", "Al", "Al", "N", "N", "N", "N", "N", "Al", "Al", "Al", "Al", "Al", "N", "N", "N", "N", "N", "Al", "Al", "Al", "Al", "Al", "N", "N", "N", "N", "N", "Al", "Al", "Al", "Al", "Al", "N", "N", "N", "N", "N", "Al", "Al", "Al", "Al", "Al", "N", "N", "N", "N", "N", "Al", "Al", "Al", "Al", "Al", "N", "N", "N", "N", "N", "Al", "Al", "Al", "Al", "Al", "N", "N", "N", "N", "N", "Al", "Al", "Al", "Al", "Al", "Al", "Al", "Al", "Al", "Al", "Al", "Al", "Al", "Al", "Nb", "Nb", "Nb", "Al", "Al", "Al", "Al", "Al", "Al", "Al", "Al", "Al", "Nb", "Nb", "Nb", "Al", "Al", "Al", "Al", "Al", "Al"], "cartesian_positions_angstrom": [[-4.935, -1.373, -14.296], [-2.335, 1.378, -14.226], [-7.48, 1.428, -14.285], [-7.522, -1.245, -14.236], [-4.908, 1.307, -14.238], [-2.319, 4.069, -14.161], [-6.19, -0.034, -12.201], [-1.324, 2.699, -12.133], [-3.367, 0.045, -12.128], [-0.453, 0.07, -12.158], [-4.23, 2.7, -12.149], [-6.212, -0.006, -10.278], [-0.038, -0.015, -10.287], [-4.62, 2.706, -10.268], [-1.52, 2.684, -10.22], [-3.13, 0.009, -10.212], [-6.208, 1.8, -9.728], [-7.748, -0.91, -9.66], [-4.668, -0.893, -9.65], [-1.573, 4.474, -9.645], [-3.084, 1.793, -9.64], [-6.212, 1.797, -7.808], [-7.758, -0.903, -7.766], [-4.666, -0.897, -7.759], [-1.556, 4.482, -7.755], [-3.103, 1.796, -7.752], [-7.76, 2.685, -7.174], [-6.213, 0.008, -7.176], [-4.665, 2.689, -7.174], [-1.547, 2.687, -7.164], [-3.11, -0.0, -7.164], [-6.213, 0.005, -5.278], [-3.107, -0.001, -5.271], [-4.662, 2.688, -5.277], [0.003, -0.002, -5.277], [-1.551, 2.688, -5.271], [0.002, 1.793, -4.678], [-4.661, -0.897, -4.678], [-6.212, 1.794, -4.674], [-1.552, 4.482, -4.677], [-3.107, 1.793, -4.677], [0.0, 1.793, -2.781], [-4.659, -0.897, -2.781], [-6.212, 1.793, -2.781], [-1.553, 4.483, -2.781], [-3.106, 1.793, -2.781], [-6.212, 0.0, -2.193], [-3.106, 0.0, -2.193], [-4.659, 2.69, -2.193], [0.0, 0.0, -2.193], [-1.553, 2.69, -2.193], [-6.212, 0.0, -0.294], [-3.106, 0.0, -0.294], [-4.659, 2.69, -0.294], [0.0, 0.0, -0.294], [-1.553, 2.69, -0.294], [0.0, 1.793, 0.294], [-4.659, -0.897, 0.294], [-6.212, 1.793, 0.294], [-1.553, 4.483, 0.294], [-3.106, 1.793, 0.294], [0.0, 1.793, 2.193], [-4.659, -0.897, 2.193], [-6.212, 1.793, 2.193], [-1.553, 4.483, 2.193], [-3.106, 1.793, 2.193], [-6.212, 0.0, 2.781], [-3.106, 0.0, 2.781], [-4.659, 2.69, 2.781], [0.0, 0.0, 2.781], [-1.553, 2.69, 2.781], [-6.21, 0.0, 4.676], [-3.106, -0.0, 4.675], [-4.658, 2.691, 4.677], [0.001, 0.0, 4.676], [-1.553, 2.69, 4.677], [0.002, 1.794, 5.273], [-4.658, -0.895, 5.276], [-6.211, 1.793, 5.274], [-1.553, 4.485, 5.274], [-3.106, 1.792, 5.273], [-1.552, 4.487, 7.168], [-7.762, -0.896, 7.167], [-3.106, 1.79, 7.168], [-6.209, 1.792, 7.17], [-4.658, -0.895, 7.175], [-1.553, 2.691, 7.759], [0.003, 0.001, 7.765], [-3.104, -0.0, 7.774], [-4.656, 2.69, 7.766], [-6.212, 0.0, 7.773], [-1.555, 2.686, 9.643], [0.007, 5.379, 9.66], [-3.102, -0.004, 9.682], [-4.655, 2.688, 9.662], [-6.214, -0.001, 9.679], [-3.098, 1.799, 10.286], [-0.013, 1.788, 10.287], [-6.211, 1.795, 10.286], [-4.657, -0.909, 10.295], [-1.541, 4.458, 10.288], [-3.051, 4.22, 12.877], [-0.476, 4.242, 12.873], [-5.623, -1.181, 12.916], [-5.648, 1.523, 12.942], [-0.452, 1.564, 12.928], [-3.052, 1.557, 12.948], [-1.754, 2.906, 15.006], [-4.341, 0.189, 15.031], [-6.938, 2.889, 15.027], [-1.757, 0.21, 15.08], [-6.927, 0.2, 15.079], [-4.349, 2.887, 15.089], [-5.639, 1.544, 17.245], [-3.047, 4.236, 17.247], [-0.462, 1.55, 17.242], [-5.637, -1.146, 17.249], [-3.049, 1.544, 17.245], [-0.463, 4.242, 17.246], [-6.929, 0.205, 19.403], [-4.346, 2.89, 19.402], [-1.755, 0.201, 19.406], [-1.756, 2.89, 19.429], [-6.938, 2.894, 19.42], [-4.338, 0.202, 19.423], [-0.467, 4.266, 21.587], [-5.638, -1.144, 21.578], [-3.042, 1.52, 21.586], [-0.455, 1.579, 21.58], [-5.639, 1.548, 21.573], [-3.054, 4.203, 21.58]]}}], "notes_on_the_results": {"notes": ["the search could add or remove atoms at the chemical potentials given, as if from a reservoir, and the interface energy includes what that gained; had the two crystals been their only source, with pure elements left over, the same cells would give 2.25 J/m², or less if those elements reacted in turn"]}, "run_times": ["structure search with the learned potential PET-MAD (131 atoms): 964 s on 16 vCPUs (Intel Xeon).", "r²SCAN relaxation in our DFT code (131 atoms): 98 s on 16 vCPUs (AMD EPYC).", "r²SCAN single point in our DFT code (131 atoms): 314 s on 16 vCPUs (AMD EPYC)."]}